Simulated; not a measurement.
{"formula": "Rb2NaAmCl6", "space_group": "C2/m", "property": "magnetic ordering temperature, exchange couplings and magnons", "method": {"name": "r²SCAN+rVV10 fit to collinear orders' energies, with a classical Monte Carlo", "program": "The DFT code and UppASD 6.0.2", "known_error": "Our tests had too few crystals with such spins to give its error."}, "notes": ["These values belong to the calculated collinear order, which may well not be the real one, and another order would have others.", "The couplings are from the energies of collinear orders, with the relaxed crystal held. 12 runs were made, in cells of up to 40 atoms. The k-meshes have 16 to 32 points.", "The Curie–Weiss temperature is much rougher than an ordering temperature, and can have the wrong sign where couplings compete.", "With the same couplings, quantum spins S would have mean-field and Curie–Weiss temperatures (S + 1)/S times as large as these classical ones.", "The remaining notes are on the crystal's structure and ground state.", "Nearly all the compounds of Am from which the hull is built are copies of like elements' compounds, so a missing competing phase is likelier than usual.", "A partly filled 5f shell has several states in r²SCAN, and a calculation can end in one that is up to 0.1 eV per atom above the lowest, with another gap and another ranking of the magnetic orders. An order of the 5f electrons can distort a crystal far more here than it really does: in our tests it strained a cubic one by 3.5%. In our tests against measurement, r²SCAN bound trivalent americium too weakly, by about 0.8 eV for each Am atom, and tetravalent by 0.4. So it can make americium divalent where it really isn't.", "The ground state's moments on americium are the spins alone, without the orbital moments that spin–orbit coupling brings. In trivalent americium, the usual kind, the orbital moment cancels the spin, so americium may really have no moment.", "r²SCAN puts the filled 5f levels of americium too high and the empty ones too low, so the real gap may be much wider than r²SCAN's, as it was by 1.5 to 2 eV in our tests of three dioxides.", "With spin–orbit coupling a gap in r²SCAN+rVV10 is usually too narrow, so it needn't be nearer the real one than the gap without.", "r²SCAN+rVV10 can choose the wrong magnetic order, or give one to a crystal that really has none."], "caution": "Some of these results are doubtful; see the notes after them.", "structure": {"cell": {"a": 13.027, "b": 7.371, "c": 7.691, "beta": 126.04}, "sites": [["Rb", "4i", 0.2537, 0, 0.7614], ["Na", "2a", 0, 0, 0], ["Am", "2d", 0, 0.5, 0.5], ["Cl", "4i", 0.2501, 0, 0.3355], ["Cl", "8j", 0.0469, 0.2511, 0.7942]], "relaxed_in": "r²SCAN+rVV10", "starting_structure": "a guess, made by putting other elements into another crystal's structure, with its cell estimated from like compounds, by learned potentials and a fit to DFT's volumes"}, "values": {"neel_temperature_K": null}, "ground_state": {"method": "r²SCAN+rVV10", "program": "dft", "energy_above_hull_meV_per_atom": 38, "magnetic_order": "antiferromagnetic", "kind_of_order_is_decided_in_this_method": false}, "notes_on_the_results": {"notes": ["The fit is too poor for any of the figures below to be given as a value. Such a misfit comes from couplings of more than two spins, from orbitals that are filled differently in different orders, or from longer couplings than could be fitted.", "They are fitted to E = −Σ J e·e over pairs of unit vectors, so a positive J favours parallel spins. There are 4 couplings, out to 7.7 Å, which take in those of longer bonds. Of the couplings, 1 is too small to tell from none, and taken as none. The fit misses the energies by 0.57 meV per spin, where those energies span 4.0 meV per spin. The spins are Am 6.0 μB, by the orders' net moments. Spin–orbit coupling is left out, and the functional describes the f moments of Am badly, so what follows may be far from the truth.", "The chief couplings in meV, each with the first atom's number of such neighbours and how their spins lie: Am–Am +0.51 (4 at 7.49 Å, opposed), −0.37 (4 at 7.49 Å, parallel), +0.58 (2 at 7.69 Å, opposed).", "All of one atom's couplings add up to: Am −4.69 meV. In such a sum each counts as positive where it favours this order. In the model, parallel spins lie 3.2 meV per spin below this order, with the structure held.", "Cooled in UppASD, the model ends in a spiral or canted state, 3.6 meV per spin below this order. In that state the Am–Am pairs at 7.49 Å that are opposed in this order have a mean cosine of +0.81, and the Am–Am pairs at 7.49 Å that are parallel in this order have a mean cosine of −0.60.", "In a classical Monte Carlo (UppASD) the cooled state orders at 5.7 K, against 9.7 K in mean field. That state isn't the collinear order that was calculated. The Curie–Weiss temperature is +6.7 K for these classical spins.", "The remaining notes are on the crystal's structure and ground state.", "The crystal's relaxation began in space group Fm-3m with 10 atoms in the primitive cell, and didn't keep that symmetry.", "The magnetic order is undecided, since a start with parallel spins from this structure ends lower.", "Against the structure on which the magnetic orders were first compared, the lowest one's relaxation strains the crystal by up to 3.0% and shifts atoms by up to 0.61 Å.", "Relaxed from the crystal's structure, a start with parallel spins ends as low or lower, so the magnetic order is in doubt."]}, "run_times": {"this_property": ["r²SCAN+rVV10 single point, 12 runs (spin-polarised): from 60 s (20 atoms, 32 k-points) to 36 min (40 atoms, 16 k-points) on 16 vCPUs (Intel Xeon), summing to 1.8 h.", "UppASD, classical Heisenberg Monte Carlo temperature scan with the model's ground state (2 spins and 10 couplings per cell, supercells of some thousands of spins): 41 s on 16 vCPUs (AMD EPYC).", "Together these used 29 vCPU-hours."]}}